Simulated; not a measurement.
{"formula": "Cr2Mn3Ga", "space_group": "P4/mmm", "property": "plasma frequency and Fermi velocity", "method": {"name": "r²SCAN", "program": "The DFT code and BoltzTraP2 26.3.1", "known_error": "In our tests on 28 metals, its plasma frequencies missed the measured ones by 13% in the median and were mostly too high, most of all in the magnets Fe and FeSn, at 1.7 and 2.6 times the measured."}, "notes": ["BoltzTraP2 interpolated the bands from 216 irreducible k-points. The sums over the Fermi surface are at 300 K, without spin–orbit coupling. The plasma frequency is Drude's, unscreened. All electrons are taken to have one mean free path λ, which isn't calculated. Correlations that make electrons heavier are left out.", "These are the figures of the magnetic order that is given, and can change much with that order.", "The remaining notes are on the crystal's structure and ground state.", "r²SCAN puts the magnetic metals Cr, Fe and Co too low in energy beside many of their compounds, so one that has been made can seem unstable, most of all where that element is among its competing phases.", "r²SCAN can give a metal moments that are too large, or that the real one lacks, and can choose the wrong order.", "r²SCAN's large moments on Cr or Mn made several metals' volumes over 5% too large in our tests."], "values": {"plasma_frequency_eV": 4.06, "rms_fermi_velocity_1e5_m_per_s": 3.79, "resistivity_times_mean_free_path_1e-16_ohm_m2": 13.0, "lowest_plasma_frequency_eV": 2.46, "highest_plasma_frequency_eV": 4.66, "resistivity_times_mean_free_path_along_best_axis_1e-16_ohm_m2": 10.2, "resistivity_times_mean_free_path_along_worst_axis_1e-16_ohm_m2": 28.1, "spin_polarisation_of_current_percent": 43}, "structure": {"cell": {"a": 3.097, "c": 8.985}, "sites": [["Cr", "2g", 0, 0, 0.1686], ["Mn", "1c", 0.5, 0.5, 0], ["Mn", "2h", 0.5, 0.5, 0.3296], ["Ga", "1b", 0, 0, 0.5]], "relaxed_in": "r²SCAN", "starting_structure": "a calculated one from the Alexandria database"}, "ground_state": {"method": "r²SCAN", "program": "dft", "energy_above_hull_meV_per_atom": 57, "magnetic_order": "ferrimagnetic"}, "notes_on_the_results": {"notes": ["The plasma frequency is 4.66 eV in the ab plane and 2.46 along c, with a root mean square of 4.06.", "The resistivity times λ is 10.2 × 10⁻¹⁶ Ω m² in the ab plane and 28.1 along c, with a harmonic mean of 13.0.", "The mean plasma frequency is 3.43 eV for the majority spin and 2.17 eV for the minority spin, which add in squares. In these sums the two spins have 0.27 and 0.36 states per eV and atom, with root-mean-square velocities of 4.90 and 2.67 × 10⁵ m/s. With one relaxation time, the current's spin polarisation is 43%, in favour of the majority spin."]}, "run_times": {"this_property": ["r²SCAN single point with band energies (6 atoms, 1,014 k-points, bands at 98 k-points, spin-polarised): 25 s on 4 vCPUs (AMD EPYC).", "r²SCAN single point with band energies, 2 runs (6 atoms, 1,014 k-points, spin-polarised): 16 s (bands at 216 k-points) and 17 s (bands at 320 k-points) on 16 vCPUs (AMD EPYC).", "BoltzTraP2, band interpolation and Boltzmann transport, 2 runs (6 atoms, 12 bands): 15 s (216 irreducible k-points) and 22 s (98 irreducible k-points) on 4 vCPUs (AMD EPYC).", "Together these used 13 vCPU-minutes."]}}